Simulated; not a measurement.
{"film": "hydrogenated amorphous silicon carbonitride (SiCN:H) with 39% H", "gas": "H₂", "bond": "Si–C", "reaction": "Si–C + H₂ → Si–H + H–C", "method": "Plane-wave PAW DFT in VASP 6.6.1, at Γ, in fixed periodic cells with one molecule and no spin. The learned potential PET-MAD, with D3(BJ), proposed paths from each bond's roomiest sides, chose the bonds that DFT repeats, and chose the optimiser's steps. r²SCAN+rVV10 converged every minimum and saddle on its own forces at 400 eV, and relaxed down both sides of each saddle. Vibrations, and the energies that an outcome or a doubt quotes, are also at those settings. The other energies are single points at those structures, at 600 eV and with harder PAW datasets for most non-metals, in r²SCAN+rVV10, r²SCAN, rev-vdW-DF2 and PBE0-D3(BJ), of which the last three may prefer other structures. The top and the products were also tried as a triplet and with opposed spins, in r²SCAN+rVV10.", "cells": "The film is modelled by 5 periodic cells, with no surface, which were chosen from 12 for a low energy and a wide gap. Each was built from chosen groups, with no dangling bond, by Wooten, Winer and Weaire's bond switching on our own rough springs, at a chosen 1.9 g/cm³, so its chemistry is assumed, and a deposited film has more defects. The learned potential PET-MAD-S 1.6 then relaxed each, with or without a brief anneal, and kept whichever of 50 or more local disturbances lowered it, and r²SCAN+rVV10 relaxed it to zero stress. This record uses 3 of them, with their atoms relaxed again in VASP.", "atoms_in_a_cell": {"Si": 36, "N": 22, "C": 28, "H": 54}, "check_against_measurements": "These reactions missed our check against the literature, which is thin, and covers only H₂O and H₂ at Si–O, Ge–O, Si–Si and Si–N. With zero-point energies, r²SCAN+rVV10's lowest energies of reaction were 0.5 to 1.6 eV under four measured enthalpies, in silica, a sodium silicate and amorphous silicon, with one sign right. That mean error of 1.1 eV, or 530% of their size, misses both our first mark of 35% and the looser 0.3 eV that replaced it. Looking afterwards, we found each measured value between our lowest and typical ones, so these quickly made cells' most strained bonds are probably weaker than those that such measurements see. Only two of three measured orders were right, as H₂ came out harder to free from silicon than from its nitride. Two barriers met their mark of 25% on average, which says little: H₂'s release from silicon was 36% too high, and SiO₂'s typical barrier for H₂O matched a value that a model only extrapolates from the growth of cracks.", "known_errors": "In 14 such reactions of small molecules, all four functionals put the top too low against CCSD(T), by 0.16 to 0.23 eV on average (12 to 18%). So their agreement doesn't bound the error, and a rate may be 10³ to 10⁴ times too high at 25 °C, though tunnelling would raise the true one. Their energies of reaction were 0.03 to 0.05 eV off (4 to 8%). At 26 bonds in films, none of them a sulphide or selenide, our second DFT code agreed in r²SCAN+rVV10 to about 0.01 eV (1 to 2%). So did a 2×2×2 mesh, but for In₂O₃ and silicon's Si–Si, where it was 0.05 to 0.08 eV higher (3 to 13%). The search can miss the molecule's lowest pose near a bond, which leaves a barrier too low. The rest is by the learned potential. In a cell twice as wide, tops moved by 0.05 eV on average (3%) and products by 0.08 eV (13%), mostly down. The choice of random bonds leaves a typical value unsure by about 0.2 eV (11% of a top, and 27% of an energy of reaction), and a lowest value depends on these cells' few most strained bonds. In eight cases of silicon's compounds with no metal, a search with twice the effort moved no lowest or median top or energy of reaction by over 0.07 eV (7% of their mean size).", "definitions": "The molecule H–Y splits across one of the film's bonds M–X, to give M–Y and X–H. Here M is Si, X is C, and Y is the molecule's other H. Energies over the free gas include the strain of making room in a cell of fixed volume, which a surface would spare, and which can outweigh the bonds' own energies in a dense film or for a large molecule. The molecule reacts alone, inside the film. A second molecule, a surface, a charge or a radical can lower the barrier greatly. Other reactions, as where H goes to an atom that isn't bonded to M, weren't searched, and may be easier or end lower. These products too may lie lower once they have moved further apart. The top is the path's highest saddle, and the barrier counts from the lowest minimum found before it, which is usually the intact molecule near the bond or bound to M. Its way through the film to that minimum isn't included, and may be the slower step. The potential also proposed other forms of the molecule and of the products near the path's two ends, and the ways between those and the path weren't followed. The energy of reaction is that of the products' lowest form found. Where the film relaxed lower once the gas was taken away, energies count from that. Rates are for one bond, by harmonic transition-state theory, with no tunnelling or back reaction. Only the molecule, M, X and X's own H vibrate, none more softly than 60 cm⁻¹. A prefactor goes with the barrier as given, and so holds the zero-point term. The rate at 1 bar is the rate once there times the chance that a molecule is there, in equilibrium with an ideal gas, and free energies have each gas at 1 bar. The film needn't last at these temperatures.", "search": "The cells have 216 such bonds. The potential searched 24 at random, and 24 more whose tops or products were their cell's lowest in a quicker look at the rest. At the random ones it found a saddle at 23 and products that didn't last at 1. Those counts aren't DFT's.", "summary_eV": {"the lowest top over the free gas": {"r²SCAN+rVV10": 1.75, "r²SCAN": 1.84, "rev-vdW-DF2": 1.82, "PBE0-D3(BJ)": 1.72}, "the barrier at the bond with the lowest top": {"r²SCAN+rVV10": 1.86, "r²SCAN": 1.87, "rev-vdW-DF2": 1.95, "PBE0-D3(BJ)": 1.86}, "the lowest energy of reaction": {"r²SCAN+rVV10": -1.13, "r²SCAN": -1.06, "rev-vdW-DF2": -1.02, "PBE0-D3(BJ)": -1.18}, "a typical top over the free gas": {"r²SCAN+rVV10": 3.25, "r²SCAN": 3.34, "rev-vdW-DF2": 3.23, "PBE0-D3(BJ)": 3.22, "note": "It's over 3 bonds."}, "a typical barrier": {"r²SCAN+rVV10": 3.29, "r²SCAN": 3.29, "rev-vdW-DF2": 3.27, "PBE0-D3(BJ)": 3.3, "note": "It's over 3 bonds."}, "a typical energy of reaction": {"r²SCAN+rVV10": 1.52, "r²SCAN": 1.59, "rev-vdW-DF2": 1.54, "PBE0-D3(BJ)": 1.44, "note": "It's over 3 bonds."}}, "methods_agree_on": {"the sign of the lowest energy of reaction": true, "the sign of a typical energy of reaction": true, "the order of the bonds' tops": true, "the order of their energies of reaction": true}, "bonds": [{"cell": 1, "atoms_M_and_X": [16, 74], "chosen_for": "a low top", "outcome": "The path has one saddle.", "over_the_free_gas_and_the_bare_film_eV": {"before the top": {"r²SCAN+rVV10": -0.11, "r²SCAN": -0.03, "rev-vdW-DF2": -0.13, "PBE0-D3(BJ)": -0.14}, "top": {"r²SCAN+rVV10": 1.75, "r²SCAN": 1.84, "rev-vdW-DF2": 1.82, "PBE0-D3(BJ)": 1.72}, "products": {"r²SCAN+rVV10": -0.33, "r²SCAN": -0.26, "rev-vdW-DF2": -0.15, "PBE0-D3(BJ)": -0.46}}, "barrier_eV": {"r²SCAN+rVV10": 1.86, "r²SCAN": 1.87, "rev-vdW-DF2": 1.95, "PBE0-D3(BJ)": 1.86}, "r²SCAN+rVV10": {"zero-point_energies_to_add_eV": {"before the top": 0.03, "top": 0.1, "products": 0.28}, "top's_imaginary_wavenumber_with_the_rest_of_the_film_held_per_cm": 1401, "bare_film": {"M's_neighbours_Å": "N 1.77, N 1.80, C 1.89, C 1.92", "X's_neighbours_Å": "H 1.10, Si 1.88, Si 1.89, Si 1.92", "angles_at_X_from_M_degrees": [93, 102, 146], "distances_Å": {"M–X": 1.92}, "Bader_charges": {"M": 2.87, "X": -2.11}, "gap_at_Γ_eV": {"r²SCAN+rVV10": 3.94, "PBE0-D3(BJ)": 5.49}}, "before the top": {"distances_Å": {"M–X": 1.92, "M–Y": 3.61, "Y–H": 0.75, "X–H": 3.67}, "Bader_charges": {"M": 2.87, "X": -2.12, "Y": -0.01, "H": 0.01}, "Y's_neighbours_Å": "H 0.75", "gap_at_Γ_eV": {"r²SCAN+rVV10": 4.03, "PBE0-D3(BJ)": 5.59}}, "top": {"distances_Å": {"M–X": 2.21, "M–Y": 1.78, "Y–H": 1.02, "X–H": 1.46}, "Bader_charges": {"M": 2.91, "X": -1.91, "Y": -0.42, "H": 0.12}, "other_bonds_changed": {"made": {"Si(M)–H(H)": 1}}, "gap_at_Γ_eV": {"r²SCAN+rVV10": 3.85, "PBE0-D3(BJ)": 5.41}}, "products": {"distances_Å": {"M–X": 3.03, "M–Y": 1.47, "Y–H": 1.72, "X–H": 1.09}, "Bader_charges": {"M": 2.87, "X": -1.47, "Y": -0.66, "H": 0.03}, "Y's_neighbours_Å": "Si 1.47", "gap_at_Γ_eV": {"r²SCAN+rVV10": 3.91, "PBE0-D3(BJ)": 5.45}}, "atoms_about_M_at_the_top_Å": "Si(M) 0.00 0.00 0.00; H(H) 1.01 -0.83 -1.07; N -0.84 -1.12 1.06; N 1.08 0.90 1.08; H(Y) 1.08 -1.40 -0.22; C -1.63 0.81 -0.66; C(X) 0.91 0.30 -1.99; H -0.31 -1.95 1.31; H -2.21 -0.09 -0.86; H 0.00 0.79 -2.35; Si 0.17 2.01 2.09; Si 2.74 0.38 1.29; Si 2.10 1.66 -1.65; H 2.78 -1.10 1.39; Si 1.22 -0.59 -3.62; H -1.39 0.21 -3.60; H 0.09 -1.54 -3.87; H 3.04 -2.00 -2.70; N 1.22 0.53 -4.96", "rates": {"25 °C": {"log10_prefactor_per_s": 9.5, "log10_rate_once_there_per_s": -21.9, "log10_rate_at_1_bar_per_s": -23.8, "its_range_over_the_methods": [-25.2, -23.2], "free_energy_of_reaction_eV": 0.26}, "400 °C": {"log10_prefactor_per_s": 9.4, "log10_rate_once_there_per_s": -4.6, "log10_rate_at_1_bar_per_s": -6.9, "its_range_over_the_methods": [-7.5, -6.6], "free_energy_of_reaction_eV": 0.76}, "900 °C": {"log10_prefactor_per_s": 9.2, "log10_rate_once_there_per_s": 1.2, "log10_rate_at_1_bar_per_s": -1.1, "its_range_over_the_methods": [-1.5, -1.0], "free_energy_of_reaction_eV": 1.44}}}}, {"cell": 1, "atoms_M_and_X": [20, 64], "chosen_for": "being typical", "outcome": "The path has one saddle.", "over_the_free_gas_and_the_bare_film_eV": {"before the top": {"r²SCAN+rVV10": 0.09, "r²SCAN": 0.18, "rev-vdW-DF2": 0.11, "PBE0-D3(BJ)": 0.03}, "top": {"r²SCAN+rVV10": 3.23, "r²SCAN": 3.31, "rev-vdW-DF2": 3.16, "PBE0-D3(BJ)": 3.22}, "products": {"r²SCAN+rVV10": 1.79, "r²SCAN": 1.85, "rev-vdW-DF2": 1.77, "PBE0-D3(BJ)": 1.75}}, "barrier_eV": {"r²SCAN+rVV10": 3.13, "r²SCAN": 3.12, "rev-vdW-DF2": 3.05, "PBE0-D3(BJ)": 3.18}, "r²SCAN+rVV10": {"zero-point_energies_to_add_eV": {"before the top": 0.11, "top": 0.1, "products": 0.28}, "top's_imaginary_wavenumber_with_the_rest_of_the_film_held_per_cm": 1131, "bare_film": {"M's_neighbours_Å": "N 1.78, C 1.89, C 1.93, C 1.96", "X's_neighbours_Å": "Si 1.87, Si 1.88, Si 1.89, Si 1.91", "angles_at_X_from_M_degrees": [89, 104, 132], "distances_Å": {"M–X": 1.89}, "Bader_charges": {"M": 2.76, "X": -2.77}, "gap_at_Γ_eV": {"r²SCAN+rVV10": 3.94, "PBE0-D3(BJ)": 5.49}}, "before the top": {"distances_Å": {"M–X": 1.91, "M–Y": 5.34, "Y–H": 0.75, "X–H": 6.06}, "Bader_charges": {"M": 2.77, "X": -2.76, "Y": 0.02, "H": -0.03}, "Y's_neighbours_Å": "H 0.75", "gap_at_Γ_eV": {"r²SCAN+rVV10": 3.98, "PBE0-D3(BJ)": 5.53}}, "top": {"distances_Å": {"M–X": 2.45, "M–Y": 1.81, "Y–H": 0.98, "X–H": 1.41}, "Bader_charges": {"M": 2.7, "X": -2.48, "Y": -0.42, "H": 0.11}, "gap_at_Γ_eV": {"r²SCAN+rVV10": 3.62, "PBE0-D3(BJ)": 5.06}}, "products": {"distances_Å": {"M–X": 2.99, "M–Y": 1.49, "Y–H": 1.54, "X–H": 1.08}, "Bader_charges": {"M": 2.69, "X": -2.19, "Y": -0.68, "H": 0.04}, "Y's_neighbours_Å": "Si 1.49", "gap_at_Γ_eV": {"r²SCAN+rVV10": 3.66, "PBE0-D3(BJ)": 5.26}}, "atoms_about_M_at_the_top_Å": "Si(M) 0.00 0.00 0.00; N 0.78 -0.29 -1.55; H(H) -1.70 0.42 0.27; H(Y) -1.50 -0.24 0.98; C -0.02 -1.82 0.62; C 0.54 1.71 0.78; H 0.70 -1.25 -1.87; C(X) -1.80 1.60 -0.48; H -0.34 -1.83 1.67; H 0.96 -2.31 0.56; H 1.12 1.63 1.70; H -1.53 -1.10 -2.08; Si -1.21 2.49 1.06; H -1.30 0.77 2.56; Si -1.08 2.68 -1.79; N -1.57 1.76 2.57; Si -3.57 1.33 -0.90; N -4.16 -0.25 -0.59; H -4.39 -0.54 0.35; H -4.09 0.09 1.83; N -3.87 1.41 -2.58; C -2.47 3.88 -2.13; N -4.39 2.75 -0.27; Si -3.28 4.11 -0.48", "rates": {"25 °C": {"log10_prefactor_per_s": 12.5, "log10_rate_once_there_per_s": -40.4, "log10_rate_at_1_bar_per_s": -48.6, "its_range_over_the_methods": [-50.0, -47.5], "free_energy_of_reaction_eV": 2.38}, "400 °C": {"log10_prefactor_per_s": 12.1, "log10_rate_once_there_per_s": -11.3, "log10_rate_at_1_bar_per_s": -17.9, "its_range_over_the_methods": [-18.5, -17.4], "free_energy_of_reaction_eV": 2.89}, "900 °C": {"log10_prefactor_per_s": 11.9, "log10_rate_once_there_per_s": -1.5, "log10_rate_at_1_bar_per_s": -7.4, "its_range_over_the_methods": [-7.8, -7.2], "free_energy_of_reaction_eV": 3.58}}}}, {"cell": 1, "atoms_M_and_X": [27, 74], "chosen_for": "low products", "outcome": "The path has one saddle.", "over_the_free_gas_and_the_bare_film_eV": {"before the top": {"r²SCAN+rVV10": -0.1, "r²SCAN": -0.03, "rev-vdW-DF2": -0.13, "PBE0-D3(BJ)": -0.13}, "top": {"r²SCAN+rVV10": 2.22, "r²SCAN": 2.3, "rev-vdW-DF2": 2.2, "PBE0-D3(BJ)": 2.22}, "products": {"r²SCAN+rVV10": -1.13, "r²SCAN": -1.06, "rev-vdW-DF2": -1.02, "PBE0-D3(BJ)": -1.18}}, "barrier_eV": {"r²SCAN+rVV10": 2.32, "r²SCAN": 2.33, "rev-vdW-DF2": 2.33, "PBE0-D3(BJ)": 2.35}, "r²SCAN+rVV10": {"zero-point_energies_to_add_eV": {"before the top": 0.02, "top": 0.1, "products": 0.25}, "top's_imaginary_wavenumber_with_the_rest_of_the_film_held_per_cm": 944, "bare_film": {"M's_neighbours_Å": "H 1.49, N 1.77, C 1.85, C 1.89", "X's_neighbours_Å": "H 1.10, Si 1.88, Si 1.89, Si 1.92", "angles_at_X_from_M_degrees": [90, 110, 146], "distances_Å": {"M–X": 1.89}, "Bader_charges": {"M": 2.83, "X": -2.11}, "gap_at_Γ_eV": {"r²SCAN+rVV10": 3.94, "PBE0-D3(BJ)": 5.49}}, "before the top": {"distances_Å": {"M–X": 1.89, "M–Y": 4.25, "Y–H": 0.75, "X–H": 3.56}, "Bader_charges": {"M": 2.83, "X": -2.1, "Y": 0.0, "H": -0.01}, "Y's_neighbours_Å": "H 0.75", "gap_at_Γ_eV": {"r²SCAN+rVV10": 4.03, "PBE0-D3(BJ)": 5.59}}, "top": {"distances_Å": {"M–X": 2.19, "M–Y": 1.71, "Y–H": 1.19, "X–H": 1.29}, "Bader_charges": {"M": 2.8, "X": -1.8, "Y": -0.57, "H": 0.18}, "gap_at_Γ_eV": {"r²SCAN+rVV10": 3.94, "PBE0-D3(BJ)": 5.5}}, "products": {"distances_Å": {"M–X": 3.61, "M–Y": 1.49, "Y–H": 3.29, "X–H": 1.1}, "Bader_charges": {"M": 2.8, "X": -1.41, "Y": -0.68, "H": 0.0}, "Y's_neighbours_Å": "Si 1.49", "gap_at_Γ_eV": {"r²SCAN+rVV10": 4.01, "PBE0-D3(BJ)": 5.56}}, "atoms_about_M_at_the_top_Å": "Si(M) 0.00 0.00 0.00; H -1.35 -0.49 -0.44; H(Y) -0.21 -1.22 1.18; H(H) -0.19 -0.18 1.77; N 0.09 1.25 -1.28; C 1.75 -0.61 -0.12; C(X) -0.31 1.10 1.87; H -1.20 1.41 1.31; H 1.70 -1.33 -0.95; H -0.81 1.44 -1.71; H 1.99 -1.22 0.75; H -2.50 1.30 0.03; Si 0.89 2.56 1.99; H -2.64 -2.02 1.50; Si -1.21 1.22 3.58; C -2.85 1.93 2.98", "rates": {"25 °C": {"log10_prefactor_per_s": 9.0, "log10_rate_once_there_per_s": -30.2, "log10_rate_at_1_bar_per_s": -31.6, "its_range_over_the_methods": [-33.0, -31.3], "free_energy_of_reaction_eV": -0.58}, "400 °C": {"log10_prefactor_per_s": 8.8, "log10_rate_once_there_per_s": -8.5, "log10_rate_at_1_bar_per_s": -10.4, "its_range_over_the_methods": [-11.0, -10.2], "free_energy_of_reaction_eV": -0.09}, "900 °C": {"log10_prefactor_per_s": 8.6, "log10_rate_once_there_per_s": -1.3, "log10_rate_at_1_bar_per_s": -3.1, "its_range_over_the_methods": [-3.5, -3.1], "free_energy_of_reaction_eV": 0.57}}}}, {"cell": 2, "atoms_M_and_X": [19, 70], "chosen_for": "a low top", "outcome": "The path has one saddle.", "over_the_free_gas_and_the_bare_film_eV": {"before the top": {"r²SCAN+rVV10": -0.14, "r²SCAN": -0.05, "rev-vdW-DF2": -0.15, "PBE0-D3(BJ)": -0.16}, "top": {"r²SCAN+rVV10": 1.82, "r²SCAN": 1.93, "rev-vdW-DF2": 1.78, "PBE0-D3(BJ)": 1.79}, "products": {"r²SCAN+rVV10": -0.5, "r²SCAN": -0.42, "rev-vdW-DF2": -0.4, "PBE0-D3(BJ)": -0.58}}, "barrier_eV": {"r²SCAN+rVV10": 1.96, "r²SCAN": 1.97, "rev-vdW-DF2": 1.93, "PBE0-D3(BJ)": 1.95}, "r²SCAN+rVV10": {"zero-point_energies_to_add_eV": {"before the top": 0.05, "top": 0.1, "products": 0.28}, "top's_imaginary_wavenumber_with_the_rest_of_the_film_held_per_cm": 490, "bare_film": {"M's_neighbours_Å": "N 1.73, N 1.74, C 1.87, C 1.95", "X's_neighbours_Å": "H 1.10, Si 1.87, Si 1.89, Si 1.95", "angles_at_X_from_M_degrees": [85, 108, 122], "distances_Å": {"M–X": 1.95}, "Bader_charges": {"M": 2.94, "X": -2.07}, "gap_at_Γ_eV": {"r²SCAN+rVV10": 3.89, "PBE0-D3(BJ)": 5.46}}, "before the top": {"distances_Å": {"M–X": 1.95, "M–Y": 3.91, "Y–H": 0.75, "X–H": 3.66}, "Bader_charges": {"M": 2.94, "X": -2.06, "Y": 0.02, "H": -0.03}, "Y's_neighbours_Å": "H 0.75", "gap_at_Γ_eV": {"r²SCAN+rVV10": 3.92, "PBE0-D3(BJ)": 5.49}}, "top": {"distances_Å": {"M–X": 3.31, "M–Y": 2.16, "Y–H": 0.79, "X–H": 1.96}, "Bader_charges": {"M": 2.87, "X": -1.94, "Y": -0.16, "H": 0.09}, "gap_at_Γ_eV": {"r²SCAN+rVV10": 2.72, "PBE0-D3(BJ)": 4.16}}, "products": {"distances_Å": {"M–X": 3.3, "M–Y": 1.47, "Y–H": 1.93, "X–H": 1.09}, "Bader_charges": {"M": 2.93, "X": -1.4, "Y": -0.69, "H": 0.05}, "Y's_neighbours_Å": "Si 1.47", "gap_at_Γ_eV": {"r²SCAN+rVV10": 4.11, "PBE0-D3(BJ)": 5.67}}, "atoms_about_M_at_the_top_Å": "Si(M) 0.00 0.00 0.00; N -1.26 -0.53 0.96; N 1.48 0.20 0.77; C -0.17 -0.18 -1.78; H(Y) -0.36 1.90 0.97; H(H) -0.46 2.16 0.23; Si -1.19 -0.26 2.66; Si 0.01 1.60 -2.53; Si 1.65 0.31 2.51; N 0.10 0.89 2.99; C(X) -0.91 2.76 -1.58; H -2.74 1.81 0.99; C -3.29 1.31 0.19; H 1.46 2.85 1.86; Si -2.63 2.22 -1.41; H -0.61 3.79 -1.38; C -2.90 0.97 -2.77; H -3.53 3.41 -1.54; H -2.03 4.03 -3.77", "rates": {"25 °C": {"log10_prefactor_per_s": 10.6, "log10_rate_once_there_per_s": -22.5, "log10_rate_at_1_bar_per_s": -24.7, "its_range_over_the_methods": [-26.4, -24.0], "free_energy_of_reaction_eV": 0.08}, "400 °C": {"log10_prefactor_per_s": 10.6, "log10_rate_once_there_per_s": -4.1, "log10_rate_at_1_bar_per_s": -7.0, "its_range_over_the_methods": [-7.7, -6.6], "free_energy_of_reaction_eV": 0.59}, "900 °C": {"log10_prefactor_per_s": 10.5, "log10_rate_once_there_per_s": 2.1, "log10_rate_at_1_bar_per_s": -0.8, "its_range_over_the_methods": [-1.3, -0.7], "free_energy_of_reaction_eV": 1.28}}}}, {"cell": 2, "atoms_M_and_X": [34, 62], "chosen_for": "being typical", "outcome": "The path has one saddle. The products' lowest form is 1.20 eV under the path's own end.", "over_the_free_gas_and_the_bare_film_eV": {"before the top": {"r²SCAN+rVV10": -0.11, "r²SCAN": -0.03, "rev-vdW-DF2": -0.14, "PBE0-D3(BJ)": -0.13}, "top": {"r²SCAN+rVV10": 3.4, "r²SCAN": 3.49, "rev-vdW-DF2": 3.42, "PBE0-D3(BJ)": 3.36}, "products": {"r²SCAN+rVV10": 1.22, "r²SCAN": 1.29, "rev-vdW-DF2": 1.32, "PBE0-D3(BJ)": 1.1}}, "barrier_eV": {"r²SCAN+rVV10": 3.52, "r²SCAN": 3.52, "rev-vdW-DF2": 3.56, "PBE0-D3(BJ)": 3.49}, "r²SCAN+rVV10": {"zero-point_energies_to_add_eV": {"before the top": 0.04, "top": 0.16, "products": 0.28}, "top's_imaginary_wavenumber_with_the_rest_of_the_film_held_per_cm": 1081, "bare_film": {"M's_neighbours_Å": "N 1.73, N 1.76, C 1.91, C 1.92", "X's_neighbours_Å": "Si 1.88, Si 1.92, Si 1.94, Si 1.95", "angles_at_X_from_M_degrees": [98, 106, 108], "distances_Å": {"M–X": 1.92}, "Bader_charges": {"M": 2.91, "X": -2.71}, "gap_at_Γ_eV": {"r²SCAN+rVV10": 3.89, "PBE0-D3(BJ)": 5.46}}, "before the top": {"distances_Å": {"M–X": 1.92, "M–Y": 5.8, "Y–H": 0.75, "X–H": 6.71}, "Bader_charges": {"M": 2.9, "X": -2.71, "Y": 0.01, "H": -0.02}, "Y's_neighbours_Å": "H 0.75", "gap_at_Γ_eV": {"r²SCAN+rVV10": 3.93, "PBE0-D3(BJ)": 5.51}}, "top": {"distances_Å": {"M–X": 2.51, "M–Y": 1.65, "Y–H": 1.01, "X–H": 1.37}, "Bader_charges": {"M": 2.89, "X": -2.38, "Y": -0.47, "H": 0.04}, "other_bonds_changed": {"made": {"Si(M)–H(H)": 1}}, "gap_at_Γ_eV": {"r²SCAN+rVV10": 3.56, "PBE0-D3(BJ)": 5.03}}, "products": {"distances_Å": {"M–X": 3.22, "M–Y": 1.44, "Y–H": 3.13, "X–H": 1.11}, "Bader_charges": {"M": 2.91, "X": -2.04, "Y": -0.68, "H": 0.03}, "Y's_neighbours_Å": "Si 1.44", "gap_at_Γ_eV": {"r²SCAN+rVV10": 3.95, "PBE0-D3(BJ)": 5.5}}, "atoms_about_M_at_the_top_Å": "Si(M) 0.00 0.00 0.00; H(Y) -0.18 -1.59 -0.41; H(H) -1.02 -1.32 0.09; N 0.17 0.17 -1.68; N 1.53 -0.40 0.69; C -0.42 1.77 0.61; C(X) -2.05 -1.07 0.95; Si 1.64 0.19 2.30; Si 0.48 1.77 -2.21; Si 1.27 2.57 0.25; Si 2.63 -1.31 -0.30; Si 0.90 -1.18 -2.60; N 1.71 -2.21 -1.50; Si -1.91 -0.10 2.56; N 0.24 -2.59 1.98; H 0.17 -1.87 2.71; Si -1.35 -2.82 1.27; Si -3.30 -0.58 -0.39; H -2.13 -1.67 -2.20; H 1.30 -3.06 -1.10; H -0.84 -3.56 -1.13; N -3.07 -1.31 -1.99; C -1.47 -3.86 -0.28; H -2.52 -3.77 -0.61", "rates": {"25 °C": {"log10_prefactor_per_s": 8.9, "log10_rate_once_there_per_s": -50.5, "log10_rate_at_1_bar_per_s": -52.7, "its_range_over_the_methods": [-54.2, -51.9], "free_energy_of_reaction_eV": 1.81}, "400 °C": {"log10_prefactor_per_s": 9.2, "log10_rate_once_there_per_s": -17.1, "log10_rate_at_1_bar_per_s": -19.8, "its_range_over_the_methods": [-20.5, -19.5], "free_energy_of_reaction_eV": 2.32}, "900 °C": {"log10_prefactor_per_s": 9.1, "log10_rate_once_there_per_s": -6.0, "log10_rate_at_1_bar_per_s": -8.7, "its_range_over_the_methods": [-9.1, -8.5], "free_energy_of_reaction_eV": 3.02}}}}, {"cell": 3, "atoms_M_and_X": [14, 70], "chosen_for": "being typical", "outcome": "The path has one saddle.", "over_the_free_gas_and_the_bare_film_eV": {"before the top": {"r²SCAN+rVV10": -0.1, "r²SCAN": -0.01, "rev-vdW-DF2": -0.11, "PBE0-D3(BJ)": -0.13}, "top": {"r²SCAN+rVV10": 3.12, "r²SCAN": 3.22, "rev-vdW-DF2": 3.1, "PBE0-D3(BJ)": 3.09}, "products": {"r²SCAN+rVV10": 1.56, "r²SCAN": 1.64, "rev-vdW-DF2": 1.54, "PBE0-D3(BJ)": 1.46}}, "barrier_eV": {"r²SCAN+rVV10": 3.21, "r²SCAN": 3.22, "rev-vdW-DF2": 3.2, "PBE0-D3(BJ)": 3.22}, "r²SCAN+rVV10": {"zero-point_energies_to_add_eV": {"before the top": 0.06, "top": 0.13, "products": 0.26}, "top's_imaginary_wavenumber_with_the_rest_of_the_film_held_per_cm": 529, "bare_film": {"M's_neighbours_Å": "H 1.49, N 1.76, C 1.85, C 1.89", "X's_neighbours_Å": "H 1.10, Si 1.85, Si 1.85, Si 1.89", "angles_at_X_from_M_degrees": [106, 110, 116], "distances_Å": {"M–X": 1.85}, "Bader_charges": {"M": 2.83, "X": -2.12}, "gap_at_Γ_eV": {"r²SCAN+rVV10": 4.08, "PBE0-D3(BJ)": 5.67}}, "before the top": {"distances_Å": {"M–X": 1.85, "M–Y": 4.72, "Y–H": 0.75, "X–H": 4.81}, "Bader_charges": {"M": 2.83, "X": -2.09, "Y": 0.02, "H": -0.04}, "Y's_neighbours_Å": "H 0.75", "gap_at_Γ_eV": {"r²SCAN+rVV10": 4.08, "PBE0-D3(BJ)": 5.67}}, "top": {"distances_Å": {"M–X": 2.21, "M–Y": 1.61, "Y–H": 1.27, "X–H": 1.24}, "Bader_charges": {"M": 2.82, "X": -1.76, "Y": -0.6, "H": 0.11}, "other_bonds_changed": {"made": {"Si(M)–H(H)": 1}}, "gap_at_Γ_eV": {"r²SCAN+rVV10": 3.99, "PBE0-D3(BJ)": 5.49}}, "products": {"distances_Å": {"M–X": 2.89, "M–Y": 1.48, "Y–H": 2.07, "X–H": 1.08}, "Bader_charges": {"M": 2.76, "X": -1.38, "Y": -0.66, "H": -0.08}, "Y's_neighbours_Å": "Si 1.48", "gap_at_Γ_eV": {"r²SCAN+rVV10": 4.06, "PBE0-D3(BJ)": 5.66}}, "atoms_about_M_at_the_top_Å": "Si(M) 0.00 0.00 0.00; H -0.71 -0.60 1.18; H(Y) -1.43 0.67 -0.35; H(H) -1.02 -0.07 -1.31; N 0.71 1.58 -0.24; C 1.68 -1.05 0.24; C(X) -0.34 -0.80 -2.04; Si 1.98 1.93 0.85; H -1.22 -0.51 -2.66; H -3.12 0.20 -0.86; Si 0.83 0.13 -3.21; Si -0.69 -2.62 -2.09; N 0.12 1.72 -3.05; C -3.66 -0.42 -1.59; H -3.12 -0.37 -2.54; H -3.65 1.05 1.43; N -1.03 -2.89 -3.81", "rates": {"25 °C": {"log10_prefactor_per_s": 10.5, "log10_rate_once_there_per_s": -43.8, "log10_rate_at_1_bar_per_s": -47.2, "its_range_over_the_methods": [-49.0, -46.9], "free_energy_of_reaction_eV": 2.12}, "400 °C": {"log10_prefactor_per_s": 10.4, "log10_rate_once_there_per_s": -13.6, "log10_rate_at_1_bar_per_s": -17.4, "its_range_over_the_methods": [-18.1, -17.2], "free_energy_of_reaction_eV": 2.61}, "900 °C": {"log10_prefactor_per_s": 10.2, "log10_rate_once_there_per_s": -3.6, "log10_rate_at_1_bar_per_s": -7.3, "its_range_over_the_methods": [-7.7, -7.2], "free_energy_of_reaction_eV": 3.27}}}}], "run_times": ["r²SCAN+rVV10 relaxation of the film alone, in VASP, 3 runs (140 atoms): 214 to 271 s each on 16 vCPUs (AMD EPYC, Intel Xeon).", "a search for the reaction's paths with the learned potential PET-MAD and D3(BJ), 3 runs (142 atoms): 4,336 to 6,709 s each on 8 vCPUs (AMD EPYC).", "r²SCAN+rVV10 search for the saddle and its two sides, in VASP, with the learned potential PET-MAD choosing the steps, 6 runs (142 atoms): 1,461 to 3,065 s each on 16 vCPUs (AMD EPYC, Intel Xeon).", "r²SCAN+rVV10 relaxation of the products, in VASP, with the learned potential PET-MAD choosing the steps, 6 runs (142 atoms): 158 to 289 s each on 16 vCPUs (AMD EPYC, Intel Xeon).", "single points in r²SCAN+rVV10, then rev-vdW-DF2, then r²SCAN, then PBE0-D3(BJ), in VASP, 22 runs (2 to 142 atoms): 162 to 1,345 s each on 16 vCPUs (AMD EPYC, Intel Xeon).", "r²SCAN+rVV10 vibrations of the reacting atoms, by finite differences, in VASP, 24 runs (140 to 142 atoms): 664 to 1,862 s each on 16 vCPUs (AMD EPYC, Intel Xeon).", "r²SCAN+rVV10 single points with no spin, opposed spins and as a triplet, in VASP, 12 runs (142 atoms): 348 to 1,310 s each on 16 vCPUs (AMD EPYC, Intel Xeon).", "r²SCAN+rVV10 relaxation of the film once the gas is taken out, in VASP, with the learned potential PET-MAD choosing the steps, 6 runs (140 atoms): 115 to 250 s each on 16 vCPUs (AMD EPYC, Intel Xeon).", "r²SCAN+rVV10 relaxation and vibrations of the free gas, in VASP (2 atoms): 198 s on 16 vCPUs (AMD EPYC)."]}